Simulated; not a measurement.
{"formula": "PbTiO3", "space_group": "P4mm", "property": "a dopant's or impurity's charge states, levels and formation energy", "of": {"defect": "Cu on Pb's site"}, "series": ["Guests on Pb's site in PbTiO3 (P4mm)", "Cu on Pb's site in different crystals"], "results": {"r²SCAN": {"method": {"name": "r²SCAN supercell at one k-point, searched from several starting structures in PBEsol, corrected for its size, and set against HSE06's band edges, with the energies of the states that are stable or nearly so from a larger supercell of 115 atoms", "program": "VASP 6.6.1 for the supercells and the alignment of the band edges, and our DFT code for the host's permittivities, gap in HSE06 and competing phases, with our own scripts for the search, the relaxations and the size correction", "known_error": "As it's run here, against 45 measured levels of 3d metals on a site (19 in Si or Ge), this method was 0.21 eV off on average, or 17% of the gap (101% at worst), and mostly too high, where guessing mid-gap is 24% off. Any that it didn't find in the gap (8) count as at its edge. That missed our pass mark, since it often mistook the change from one guest to another. As it's run here, 30 levels of 3d metals were 0.19 eV from measured ones on average, or 22% of their mean depth, and mostly too high. Any that it didn't find in the gap (1) count as at its edge. The tests of the method as it's run here weren't blind: the calculation, and our rules for which values count, were refined after results on those cases had been seen, though nothing was fitted to them. With earlier builds and no larger supercell, a blind test passed our mark on 28 levels of Ti to Cu, nearly all in tetrahedral semiconductors, whose depths were 0.18 eV from measured ones on average (21% of the mean depth), though both in gaps of over 3.5 eV were 0.8 eV too high. Formation energies were checked only for 8 interstitial 3d metals in Si, and were 0.43 eV (16%) from measured ones on average, and mostly too low.", "formation_energies": "They are VASP's, all lowered by 0.11 eV, which is our DFT code's difference from it on single points at a charge of 0, each with its own elements. That is because VASP's PAW files here are lighter."}, "values": {"host_band_gap_in_HSE06_eV": 3.06, "stable_charges": [1, 0, -1], "transition_levels": [{"charges": "+1/0", "above_valence_band_eV": 0.67, "below_conduction_band_eV": 2.39}, {"charges": "0/-1", "above_valence_band_eV": 2.15, "below_conduction_band_eV": 0.9}], "formation_energy_with_fermi_level_at_valence_band_top_eV": {"+1": 0.02, "0": 0.68, "-1": 2.84}, "formation_energy_with_fermi_level_in_mid_gap_eV": 0.68, "growth_for_these_energies": {"favours_the_defect": "most", "chemical_potentials_from_elements_at_0_K_eV": {"Cu": 0.0, "Pb": -1.12}, "in_equilibrium_with": ["solid CuO from the Materials Project", "solid PbTi₃O₇ from the Materials Project"]}, "unpaired_electrons": {"+1": 0, "0": 1, "-1": 0}, "capture_of_a_carrier": {"charge_before": -1, "captures": "hole", "zero_phonon_line_eV": 2.15, "relaxation_energy_eV": 1.02, "mean_phonon_energy_meV": 58, "huang_rhys_factor": 17.7, "classical_barrier_to_nonradiative_capture_eV": 0.31, "emission_peak_if_radiative_eV": 1.13, "emission_width_at_300_K_eV": 0.64}}, "bader_charges": {"method": "Bader's partition of r²SCAN's density in our DFT code, on VASP's structures and spins, in units of e. They are usually much smaller than formal charges.", "by_the_cell's_charge": {"+1": {"guest": 1.27, "atom_that_it_replaces": 1.43, "nearest_neighbours": [{"element": "O", "count": 4, "mean_charge": -1.17, "in_the_perfect_crystal": -1.27}]}, "0": {"guest": 1.12, "atom_that_it_replaces": 1.43, "nearest_neighbours": [{"element": "O", "count": 4, "mean_charge": -1.25, "in_the_perfect_crystal": -1.27}]}, "−1": {"guest": 0.75, "atom_that_it_replaces": 1.43, "nearest_neighbours": [{"element": "O", "count": 4, "mean_charge": -1.27, "in_the_perfect_crystal": -1.27}]}}}, "second_code": {"method": "Our DFT code repeated the stable states in r²SCAN as single points on VASP's structures and spins, with its own PAW files and its own energies of the elements. It then searched each for a lower electronic state, with the spin free and the atoms held. The structures, the band edges, any change in a larger supercell and any hydrogen-like estimate are taken from the first calculation, so those aren't checked.", "levels_above_valence_band": {"(+1/0)": {"VASP_eV": 0.67, "dft_eV": 0.73, "difference_as_percent_of_the_gap": 2.1}, "(0/−1)": {"VASP_eV": 2.15, "dft_eV": 2.22, "difference_as_percent_of_the_gap": 2.3}}, "formation_energy_from_the_elements_in_mid_gap": {"VASP_eV": 1.92, "dft_eV": 1.81, "difference_as_percent": -5.7}, "search_by_charge": {"+1": "It found no state more than 0.05 eV lower.", "0": "It found no state more than 0.05 eV lower.", "−1": "It found no state more than 0.05 eV lower."}}, "g0w0": {"method": "Our DFT code ran G₀W₀ from r²SCAN, without spin–orbit coupling, on the host's own cell, with a k-mesh of 4×4×3, and on the defect's closed shells, with the supercell's 60 sites and one k-point. A closed shell's quasiparticle gives the level with the atoms held, and our own code corrects that for the cell's size, taking its charge as a point. VASP's energy of the relaxation that follows is added where an electron leaves, and subtracted where one arrives. A level that takes several electrons at once is the mean of its steps. These levels weren't converged in the cell's size or checked against measurements, and a d or f level can depend strongly on the functional from which G₀W₀ starts.", "host's_gap_eV": 3.33, "levels": {"(+1/0)": {"r²SCAN's_level_as_percent_of_HSE06's_gap": 22, "G₀W₀'s_level_above_its_valence_band_eV": 0.74, "as_percent_of_its_gap": 22, "steps": [{"from_charge": 1, "to_charge": 0, "G₀W₀'s_level_with_the_atoms_held_eV": 1.59, "r²SCAN's_relaxation_energy_eV": 0.86, "change_in_a_larger_supercell_eV": 0.01}]}, "(0/−1)": {"r²SCAN's_level_as_percent_of_HSE06's_gap": 70, "G₀W₀'s_level_above_its_valence_band_eV": 2.71, "as_percent_of_its_gap": 81, "steps": [{"from_charge": -1, "to_charge": 0, "G₀W₀'s_level_with_the_atoms_held_eV": 1.67, "r²SCAN's_relaxation_energy_eV": 1.02, "change_in_a_larger_supercell_eV": 0.02}]}}}}, "HSE06": {"method": {"name": "HSE06 supercell at one k-point, with the atoms relaxed from where r²SCAN left them after a search in PBEsol, and also from where the other hybrid did, and corrected for its size, with r²SCAN's changes of energy in a larger supercell of 115 atoms", "program": "Our DFT code, after the semilocal runs in VASP 6.6.1, with our own scripts for the search, the relaxations and the size correction", "known_error": "As it's run here, against 45 measured levels of 3d metals on a site (19 in Si or Ge), this method was 0.18 eV off on average, or 16% of the gap (101% at worst), where guessing mid-gap is 24% off. Any that it didn't find in the gap (7) count as at its edge. That missed our pass mark, since it often mistook the change from one guest to another. As it's run here, 30 levels of 3d metals were 0.18 eV from measured ones on average, or 21% of their mean depth. Any that it didn't find in the gap (5) count as at its edge. The tests of the method as it's run here weren't blind: the calculation, and our rules for which values count, were refined after results on those cases had been seen, though nothing was fitted to them."}, "values": {"host_band_gap_eV": 3.12, "stable_charges": [1, 0, -1], "transition_levels": [{"charges": "+1/0", "above_valence_band_eV": 0.32, "below_conduction_band_eV": 2.8}, {"charges": "0/-1", "above_valence_band_eV": 2.33, "below_conduction_band_eV": 0.79}], "capture_of_a_carrier": {"charge_before": -1, "captures": "hole", "zero_phonon_line_eV": 2.33, "relaxation_energy_eV": 1.46, "mean_phonon_energy_meV": 52, "huang_rhys_factor": 28.0, "classical_barrier_to_nonradiative_capture_eV": 0.13, "emission_peak_if_radiative_eV": 0.87, "emission_width_at_300_K_eV": 0.74}}}, "DD-RSH-CAM": {"method": {"name": "DD-RSH-CAM supercell at one k-point, with the atoms relaxed from where r²SCAN left them after a search in PBEsol, and also from where the other hybrid did, and corrected for its size, with r²SCAN's changes of energy in a larger supercell of 115 atoms", "program": "Our DFT code, after the semilocal runs in VASP 6.6.1, with our own scripts for the search, the relaxations and the size correction", "known_error": "As it's run here, against 42 measured levels of 3d metals on a site (19 in Si or Ge), this method was 0.23 eV off on average, or 19% of the gap (89% at worst), where guessing mid-gap is 24% off. Any that it didn't find in the gap (7) count as at its edge. That missed our pass mark, since it often mistook the change from one guest to another. It gave no value for 3 more. As it's run here, 27 levels of 3d metals were 0.44 eV from measured ones on average, or 51% of their mean depth. We count that as a miss. Any that it didn't find in the gap (7) count as at its edge. It gave no value for 3 more, which may be the harder ones. The tests of the method as it's run here weren't blind: the calculation, and our rules for which values count, were refined after results on those cases had been seen, though nothing was fitted to them."}, "values": {"host_band_gap_eV": 3.86, "stable_charges": [0, -1], "transition_levels": [{"charges": "0/-1", "above_valence_band_eV": 3.28, "below_conduction_band_eV": 0.58}], "capture_of_a_carrier": {"charge_before": -1, "captures": "hole", "zero_phonon_line_eV": 3.28, "relaxation_energy_eV": 1.79, "mean_phonon_energy_meV": 47, "huang_rhys_factor": 38.2, "classical_barrier_to_nonradiative_capture_eV": 0.31, "emission_peak_if_radiative_eV": 1.49, "emission_width_at_300_K_eV": 0.8}}}}, "agreement": "The functionals r²SCAN, HSE06 and DD-RSH-CAM agree that this defect can turn negative (an acceptor level), but not on whether it can also turn positive (a donor level): in r²SCAN and HSE06 it is stable at a charge of +1, 0 and −1; in DD-RSH-CAM at 0 and −1. A level counts here however deep it is, and needn't dope the crystal. Of the levels that can be compared, (0/−1) differs most: r²SCAN, HSE06 and DD-RSH-CAM put it 70%, 75% and 85% of the way up their gaps, and differ by 15% of the gap. These results aren't independent: the hybrids start from r²SCAN's structures and spins, or from each other's, and try no other charge, and r²SCAN takes HSE06's band edges.", "formation_energy_from_the_elements_in_mid_gap": {"about": "The guest comes from its element at 0 K, and any atom that it replaces returns to its own, so no compound limits their chemical potentials. The Fermi level is in the middle of HSE06's gap, and each method has its own lowest charge there. The elements have r²SCAN's structures and magnetic orders in each method, but for weak moments and moves worth under 0.05 eV, and any change that r²SCAN found in a larger supercell is added in each. Unless it's noted otherwise, the r²SCAN and rev-vdW-DF2 values are VASP's, shifted by our DFT code's difference from it on single points in r²SCAN. The HSE06 value comes from the same code and supercells as its levels, with no dispersion forces. The rev-vdW-DF2 value comes from single points in VASP on r²SCAN's structures and spins, at each charge within 0.5 eV of the lowest in r²SCAN. HSE06's and rev-vdW-DF2's formation energies haven't been checked against measurements.", "r²SCAN": {"program": "VASP, shifted towards our DFT code", "charge": 0, "energy_eV": 1.81}, "HSE06": {"program": "our DFT code", "charge": 0, "energy_eV": 1.19, "by_charge_with_fermi_level_at_valence_band_top_eV": {"+1": 0.88, "0": 1.19, "−1": 3.52}}, "rev-vdW-DF2": {"program": "VASP, shifted towards our DFT code", "charge": 0, "energy_eV": 2.07}, "agreement": {"on_the_sign": "they agree", "spread_eV": 0.88, "spread_as_percent_of_the_mean_size": 52}}, "explaining_quantities": {"about": "These are for the first supercell, and the charges that came out stable, except those whose energy is only an estimate. Each functional relaxes from the last one's structure, and stops once it's predicted to gain under 8 meV more (16 in r²SCAN, after its first step), so distances may be a few hundredths of an Å off its own minimum, or still the last one's. One k-point can split bonds that should be equal, by as much as 6% for a soft centre in a narrow gap, and so a splitting of that size doesn't show a real distortion. A guest's move off its site may be false too. Orbitals are Kohn–Sham ones at the supercell's one k-point, which misses the band edges, and count from that functional's own valence-band top with no correction for the cell's charge, so they aren't transition levels. The nearest atoms needn't all be bonded.", "host_band_edges_on_r²SCAN's_structure_with_the_mean_potentials_aligned": {"r²SCAN": {"valence_band_top_eV": 0.0, "conduction_band_bottom_eV": 2.14}, "HSE06": {"valence_band_top_eV": -0.37, "conduction_band_bottom_eV": 2.69}}, "host_static_permittivity_in_r²SCAN_principal_values": [16.8, 52.2, 52.2], "r²SCAN": {"moments_and_shares": "within VASP's atomic spheres", "nearest_atoms_of_the_replaced_atom_Å": {"O": [2.48, 2.49, 2.49, 2.49, 2.8, 2.8, 2.81, 2.81]}, "by_charge": {"+1": {"nearest_atoms_Å": {"O": [1.83, 1.83, 1.83, 1.83], "Ti": [2.88, 2.89, 2.89, 2.89]}, "guest_off_its_site_Å": 1.41, "largest_move_of_a_host_atom_Å": 0.12, "the_cell's_moment_μB": 0, "highest_filled_orbital": {"eV": -0.55, "percent_on_the_guest": 0}, "lowest_empty_orbital": {"eV": 0.63, "percent_on_the_guest": 46}}, "0": {"nearest_atoms_Å": {"O": [1.92, 1.93, 1.93, 1.93], "Ti": [2.87, 2.87, 2.87, 2.88]}, "guest_off_its_site_Å": 1.33, "largest_move_of_a_host_atom_Å": 0.1, "the_cell's_moment_μB": 1, "moment_on_the_guest_μB": 0.59, "highest_filled_orbital": {"eV": 0.11, "percent_on_the_guest": 40}, "lowest_empty_orbital": {"eV": 1.84, "percent_on_the_guest": 64}}, "-1": {"nearest_atoms_Å": {"O": [2.04, 2.04, 2.05, 2.06], "Ti": [2.79, 2.79, 2.8, 2.8]}, "guest_off_its_site_Å": 1.5, "largest_move_of_a_host_atom_Å": 0.15, "the_cell's_moment_μB": 0, "highest_filled_orbital": {"eV": 1.5, "percent_on_the_guest": 71}, "lowest_empty_orbital": {"eV": 2.2, "percent_on_the_guest": 4}}}}, "HSE06": {"moments_and_shares": "Hirshfeld's and Voronoi's, in our DFT code", "nearest_atoms_of_the_replaced_atom_Å": {"O": [2.46, 2.46, 2.46, 2.46, 2.82, 2.82, 2.82, 2.82]}, "by_charge": {"+1": {"nearest_atoms_Å": {"O": [1.81, 1.81, 1.81, 1.81], "Ti": [2.88, 2.89, 2.89, 2.89]}, "guest_off_its_site_Å": 1.37, "largest_move_of_a_host_atom_Å": 0.12, "the_cell's_moment_μB": 0, "highest_filled_orbital": {"eV": -0.6, "percent_on_the_guest": 0}, "lowest_empty_orbital": {"eV": 1.68, "percent_on_the_guest": 43}}, "0": {"nearest_atoms_Å": {"O": [1.92, 1.93, 1.93, 1.93], "Ti": [2.88, 2.88, 2.88, 2.89]}, "guest_off_its_site_Å": 1.26, "largest_move_of_a_host_atom_Å": 0.08, "the_cell's_moment_μB": 1, "moment_on_the_guest_μB": 0.68, "highest_filled_orbital": {"eV": -0.51, "percent_on_the_guest": 9}, "lowest_empty_orbital": {"eV": 3.14, "percent_on_the_guest": 0}}, "-1": {"nearest_atoms_Å": {"O": [2.12, 2.13, 2.14, 2.14], "Ti": [2.94, 2.95, 2.95, 2.95]}, "guest_off_its_site_Å": 0.87, "largest_move_of_a_host_atom_Å": 0.11, "the_cell's_moment_μB": 0, "highest_filled_orbital": {"eV": 0.92, "percent_on_the_guest": 68}, "lowest_empty_orbital": {"eV": 3.16, "percent_on_the_guest": 1}}}}, "DD-RSH-CAM": {"moments_and_shares": "Hirshfeld's and Voronoi's, in our DFT code", "nearest_atoms_of_the_replaced_atom_Å": {"O": [2.45, 2.45, 2.45, 2.45, 2.83, 2.83, 2.83, 2.83]}, "by_charge": {"0": {"nearest_atoms_Å": {"O": [1.93, 1.93, 1.93, 1.93], "Ti": [2.89, 2.89, 2.89, 2.9]}, "guest_off_its_site_Å": 1.2, "largest_move_of_a_host_atom_Å": 0.08, "the_cell's_moment_μB": 1, "moment_on_the_guest_μB": 0.81, "highest_filled_orbital": {"eV": -0.56, "percent_on_the_guest": 0}, "lowest_empty_orbital": {"eV": 3.88, "percent_on_the_guest": 0}}, "-1": {"nearest_atoms_Å": {"O": [2.19, 2.19, 2.19, 2.19], "Ti": [3.02, 3.02, 3.03, 3.03]}, "guest_off_its_site_Å": 0.63, "largest_move_of_a_host_atom_Å": 0.08, "the_cell's_moment_μB": 0, "highest_filled_orbital": {"eV": -0.08, "percent_on_the_guest": 59}, "lowest_empty_orbital": {"eV": 3.88, "percent_on_the_guest": 0}}}}}, "structure": {"host": {"relaxed_in": "r²SCAN", "relaxed_by": "our DFT code", "cell": {"a": 3.842, "c": 4.483}, "sites": [["Pb", "1a", 0, 0, 0], ["Ti", "1b", 0.5, 0.5, 0.4515], ["O", "1b", 0.5, 0.5, 0.8398], ["O", "2c", 0.5, 0, 0.3487]], "starting_structure": "a measured one from the Crystallography Open Database"}, "defect_in_r²SCAN": {"supercell_vectors_Å": [[7.685, -3.842, 4.483], [3.842, 7.685, -4.483], [-3.842, 7.685, 4.483]], "the_16_nearest_atoms_from_the_guest_by_charge_Å": {"+1": [["O", 0.0, 1.82, 0.16], ["O", 0.01, -1.82, 0.16], ["O", 1.82, 0.01, 0.17], ["O", -1.83, 0.0, 0.16], ["Ti", -1.99, -1.99, 0.62], ["Ti", 2.01, -1.98, 0.62], ["Ti", 1.99, 2.0, 0.62], ["Ti", -1.99, 2.0, 0.62], ["Pb", 0.01, 0.03, 3.17], ["O", -1.97, 2.0, -2.05], ["O", -1.98, -1.98, -2.07], ["O", 2.01, -1.97, -2.06], ["O", 2.01, 1.99, -2.06], ["O", 1.95, 1.96, 2.37], ["O", -1.95, 1.97, 2.37], ["O", -1.95, -1.96, 2.37]], "0": [["O", 0.0, 1.91, 0.26], ["O", 0.0, -1.91, 0.27], ["O", -1.91, 0.0, 0.27], ["O", 1.91, 0.0, 0.27], ["Ti", -1.97, -1.97, 0.7], ["Ti", -1.97, 1.98, 0.7], ["Ti", 1.98, -1.96, 0.7], ["Ti", 1.97, 1.98, 0.69], ["Pb", 0.01, 0.02, 3.22], ["O", -1.98, -1.98, -1.98], ["O", -1.98, 1.99, -1.98], ["O", 2.0, -1.97, -1.99], ["O", 2.0, 1.98, -1.99], ["O", -1.94, 1.96, 2.46], ["O", 1.96, 1.96, 2.45], ["O", -1.95, -1.96, 2.46]], "-1": [["O", 0.0, 2.03, 0.15], ["O", 0.0, -2.03, 0.16], ["O", 2.04, 0.0, 0.14], ["O", -2.05, 0.0, 0.15], ["Ti", 1.94, 1.94, 0.48], ["Ti", -1.94, -1.94, 0.52], ["Ti", 1.95, -1.94, 0.51], ["Ti", -1.94, 1.95, 0.52], ["Pb", 0.01, 0.02, 3.04], ["O", -1.97, -1.98, -2.13], ["O", 1.97, 1.97, -2.14], ["O", -1.98, 1.97, -2.14], ["O", 1.98, -1.99, -2.14], ["O", 1.97, -1.92, 2.27], ["O", 1.97, 1.97, 2.24], ["O", -1.96, -1.94, 2.28]]}}}, "notes": {"on all the methods": ["Charges from +1 to −3 were calculated, in a supercell of 60 atoms whose images lie 9.7 Å apart. There, at one mean-value k-point, away from Γ, VASP relaxed 45 defect structures with PBEsol, and then, with r²SCAN, the best at each charge that the defect held. A relaxation stops, often at its first step in the second functional, once it is predicted to gain under 4 meV more in the first or 8 meV in the second (16 after its first step), and that gain is counted. One that runs out of steps may have up to 50 meV left. The size correction (after Kumagai and Oba) uses a static permittivity of 17 to 52 by axis. Of the structures in PBEsol, 28 began from random distortions, at charges of +1, 0 and −1. Where PBEsol left other forms near the best there, the lowest few were relaxed in r²SCAN too. That stage found no clearly lower state that is counted.", "Only the nearest neighbours are listed, so longer bonds may be left out.", "Every value leaves out spin–orbit coupling, which in r²SCAN narrows the host's gap by 0.02 eV (1%).", "The host was relaxed with its symmetry kept. On a coarser k-mesh that both codes took, VASP's gap with the supercell's PAW files differs from our DFT code's in HSE06 by −0.065 eV (−2.1%), and in DD-RSH-CAM by −0.062 eV (−1.7%). The conduction-band bottom is set by our DFT code's gap, so depths below it from VASP's cells would change by as much against VASP's own.", "DD-RSH-CAM's share of exact exchange comes from the electronic permittivity in r²SCAN, and wasn't made self-consistent. Fitted to the screening in the random-phase approximation on r²SCAN's bands, its inverse range is 1.40 Å⁻¹.", "The search can still miss a lower structure. In 91 settled defects of a random sample, twelve further random starting structures at each charge that they held lowered the least energy at some Fermi level by over 0.1 eV in 11, in r²SCAN's first supercell. The median of those falls was 0.4 eV (17% of the gap), and the largest 1.9 eV. Counting unstable charges too, 27 of 424 states fell by over 0.1 eV. This record's values include no such further random structures.", "To scale any error here, 0.1 eV is 3.3% of this crystal's gap in HSE06. The tests and other runs of ours that the methods' notes cite mostly used earlier builds of the programs."], "on r²SCAN": ["Aligned by the mean electrostatic potential, HSE06's valence-band top lies 0.37 eV below r²SCAN's, and its conduction-band bottom 0.55 eV above r²SCAN's, whose gap is 2.14 eV with the supercell's settings. Unless it is said below, a deep level stays put while those edges move, so its depth changes by that edge's shift.", "With r²SCAN, VASP also relaxed the states that are stable or nearly so in a larger supercell, of 115 atoms whose images lie 12.2 Å apart, and corrected them likewise. That changed their energies by −0.05 eV at +1, −0.03 eV at 0 and −0.01 eV at −1. The results include those changes, while the structures and the relaxation that follows a capture are the first cell's. Any other charge takes the change of the nearest one that was repeated. Counting from the valence-band top, the first cell alone gave (+1/0) at 0.66 eV; (0/−1) at 2.13 eV.", "At a charge of −1, it has 4 O at 2.04 Å, where Pb had 8 O at 2.48 to 2.81 Å (of which 4 O are now 3.52 Å away), and lies 1.5 Å off the site. At a charge of 0, with one unpaired electron and 58% of the atoms' spin on one Cu, it has 4 O at 1.93 Å, where Pb had 8 O at 2.48 to 2.81 Å (of which 4 O are now 3.44 Å away), and lies 1.3 Å off the site. At a charge of +1, it has 4 O at 1.83 Å, where Pb had 8 O at 2.48 to 2.81 Å (of which 4 O are now 3.49 Å away), and lies 1.4 Å off the site.", "At a charge of −1 the defect can capture a hole from the valence-band top, which frees 2.15 eV. The atoms then move, by 2.3 amu^½ Å in mass-weighted distance, and give 1.02 eV to phonons, so the emission peaks at 1.13 eV. Of that relaxation, 0.28 eV is the correction for the cell's size, mostly for the ions' polarisation beyond it. The motion and its forces are only those within the cell. By the forces that set off that motion, the phonons' mean energy is 58 meV, and so the Huang–Rhys factor is 18. That makes the band 0.57 eV wide at half its height in the cold, and 0.64 eV at 300 K. The two states' parabolas cross 0.31 eV up, which is the classical barrier to capture without light. Any error in HSE06's gap passes into these energies. Stiff modes rule the phonons' mean energy, so the Huang–Rhys factor is a lower bound. This isn't the light of a transition within Cu's own d or f shells, which wasn't calculated. In our tests of an earlier version of this method in GaN, emission peaks were 0.15 to 0.9 eV too low, or 4 to 26% of its gap.", "Where Cu has a partly filled d or f shell, its levels are less sure, since r²SCAN misplaces such a shell.", "O₂ is taken as no richer than at 1000 K and 1 bar, and all else is at 0 K. With the Fermi level less than 0.22 eV below the conduction-band bottom its energy is below zero, so it would form until it had pushed the Fermi level back.", "In such a compound of Pb and Ti, HSE06's gap may be too wide as well as too narrow, and the levels' depths err with it. The edges' error also passes into the formation energies of charged states, and of those with a shallow or localised carrier.", "The chemical potentials rest on energies at 0 K in r²SCAN, by our DFT code, of the elements, the host and any competing phases, each relaxed within its symmetry and searched for lower magnetic states in small cells. Those phases were picked from lists of known and predicted crystals by earlier calculations and learned potentials' estimates, so one may have been missed. Unmeasured cells that seem to be only the host with a little of the guest weren't counted.", "The formation energy depends only on the difference between the two chemical potentials, and other pairs may give the same."], "on HSE06": ["Our DFT code then relaxed the perfect cell and four of the defect's structures in HSE06, on the same lattice. The perfect cell's atoms moved by up to 0.04 Å, which gained 0.22 eV, and the defect's structures were given the same moves beforehand. The valence-band top and the gap of 3.12 eV are HSE06's by our DFT code for the crystal's own cell, whose atoms were relaxed likewise, but on a k-mesh and with its symmetry kept. That widened the gap by 0.06 eV.", "At each structure's end our DFT code searched for a lower electronic state, with the net spin free. The atoms were held in that search, so it can miss a state that is lower only once they have moved. For the states that count it found none more than 0.03 eV lower.", "At a charge of −1 the defect was also relaxed from the structure and spin that it has in DD-RSH-CAM, which gave no clearly lower state that it holds tightly.", "With r²SCAN, VASP also relaxed the states that are stable or nearly so in a larger supercell, of 115 atoms whose images lie 12.2 Å apart, and corrected them likewise. That changed their energies by −0.05 eV at +1, −0.03 eV at 0 and −0.01 eV at −1. HSE06 wasn't run in that cell, and its energies at those charges are given the same changes. Any other charge takes the change of the nearest one that was repeated.", "As the Fermi level rises through the gap, the defect's charge goes from +1 to 0, then −1. (+1/0) lies 0.32 eV above the valence-band top and 2.80 eV below the conduction-band bottom. (0/−1) lies 2.33 eV above the valence-band top and 0.79 eV below the conduction-band bottom.", "Counting from the valence-band top, the study from r²SCAN's energies, in HSE06's gap of 3.06 eV on r²SCAN's structure, has (+1/0) at 0.67 eV; (0/−1) at 2.15 eV.", "At a charge of −1, it has 4 O at 2.13 Å, where Pb had 8 O at 2.45 to 2.83 Å (of which 4 O are now 3.17 to 3.19 Å away), and lies 0.9 Å off the site. At a charge of 0, with one unpaired electron and 66% of the atoms' spin on one Cu, it has 4 O at 1.93 Å, where Pb had 8 O at 2.45 to 2.83 Å (of which 4 O are now 3.43 Å away), and lies 1.3 Å off the site. At a charge of +1, it has 4 O at 1.81 Å, where Pb had 8 O at 2.45 to 2.83 Å (of which 4 O are now 3.50 Å away), and lies 1.4 Å off the site.", "The defect's own relaxation in HSE06 gained 0.03 eV at +1, 0.02 eV at 0 and 0.10 eV at −1.", "At a charge of −1 the defect can capture a hole from the valence-band top, which frees 2.33 eV. The atoms then move, by 3.6 amu^½ Å in mass-weighted distance, and give 1.46 eV to phonons, so the emission peaks at 0.87 eV. Of that relaxation, 0.32 eV is the correction for the cell's size, mostly for the ions' polarisation beyond it. The motion and its forces are only those within the cell. By the forces that set off that motion, the phonons' mean energy is 52 meV, and so the Huang–Rhys factor is 28. That makes the band 0.65 eV wide at half its height in the cold, and 0.74 eV at 300 K. The two states' parabolas cross 0.13 eV up, which is the classical barrier to capture without light. Any error in HSE06's gap passes into these energies. Stiff modes rule the phonons' mean energy, so the Huang–Rhys factor is a lower bound. This isn't the light of a transition within Cu's own d or f shells, which wasn't calculated. This hybrid's light, as it's calculated here, wasn't checked against measurement.", "Where Cu has a partly filled d or f shell, its levels are less sure, since its starting structures and spins come from semilocal functionals, and a hybrid too can misplace such a shell.", "In such a compound of Pb and Ti, HSE06's gap may be too wide as well as too narrow, and the levels' depths err with it."], "on DD-RSH-CAM": ["Our DFT code then relaxed the perfect cell and four of the defect's structures in DD-RSH-CAM, on the same lattice. The perfect cell's atoms moved by up to 0.05 Å, which gained 0.43 eV, and the defect's structures were given the same moves beforehand. The valence-band top and the gap of 3.86 eV are DD-RSH-CAM's by our DFT code for the crystal's own cell, whose atoms were relaxed likewise, but on a k-mesh and with its symmetry kept. That widened the gap by 0.10 eV. DD-RSH-CAM's share of exact exchange falls from 100% at short range to 17% at long range, which is the inverse of the crystal's electronic permittivity, and is half way between at 0.3 Å. Where a band edge is made of d levels whose shell isn't full, DD-RSH-CAM's gap can be far too wide: by 1 to 3 eV in the monoxides from MnO to NiO (Liu et al., 2020, J. Phys.: Condens. Matter 32, 015502). In our tests it is 0.7 eV too wide in TiO₂, whose shell is empty, and in LiCoO₂, whose cobalt has no moment, it is 6.5 eV where HSE06 gives 4.2.", "At each structure's end our DFT code searched for a lower electronic state, with the net spin free. The atoms were held in that search, so it can miss a state that is lower only once they have moved. For the states that count it found none more than 0.03 eV lower.", "At a charge of −1 the defect was also relaxed from the structure and spin that it has in HSE06, which gave no clearly lower state that it holds tightly.", "With r²SCAN, VASP also relaxed the states that are stable or nearly so in a larger supercell, of 115 atoms whose images lie 12.2 Å apart, and corrected them likewise. That changed their energies by −0.05 eV at +1, −0.03 eV at 0 and −0.01 eV at −1. DD-RSH-CAM wasn't run in that cell, and its energies at those charges are given the same changes. Any other charge takes the change of the nearest one that was repeated.", "As the Fermi level rises through the gap, the defect's charge goes from 0 to −1. (0/−1) lies 3.28 eV above the valence-band top and 0.58 eV below the conduction-band bottom. No positive state was found to be stable in the gap (though the crossing (+1/0) lies only 0.31 eV inside the valence band).", "Counting from the valence-band top, the study from r²SCAN's energies, in HSE06's gap of 3.1 eV, has (+1/0) at 0.67 eV; (0/−1) at 2.15 eV. That puts (+1/0) 2.39 eV and (0/−1) 0.90 eV below HSE06's conduction-band bottom.", "At a charge of −1, it has 4 O at 2.19 Å, where Pb had 8 O at 2.44 to 2.84 Å (of which 4 O are now 3.08 Å away), and lies 0.6 Å off the site. At a charge of 0, with one unpaired electron and 79% of the atoms' spin on one Cu, it has 4 O at 1.93 Å, where Pb had 8 O at 2.44 to 2.84 Å (of which 4 O are now 3.41 Å away), and lies 1.2 Å off the site.", "The defect's own relaxation in DD-RSH-CAM gained 0.08 eV at +1, 0.04 eV at 0 and 0.27 eV at −1.", "At a charge of −1 the defect can capture a hole from the valence-band top, which frees 3.28 eV. The atoms then move, by 5.0 amu^½ Å in mass-weighted distance, and give 1.79 eV to phonons, so the emission peaks at 1.49 eV. Of that relaxation, 0.36 eV is the correction for the cell's size, mostly for the ions' polarisation beyond it. The motion and its forces are only those within the cell. By the forces that set off that motion, the phonons' mean energy is 47 meV, and so the Huang–Rhys factor is 38. That makes the band 0.68 eV wide at half its height in the cold, and 0.80 eV at 300 K. The two states' parabolas cross 0.31 eV up, which is the classical barrier to capture without light. Any error in DD-RSH-CAM's gap passes into these energies. Stiff modes rule the phonons' mean energy, so the Huang–Rhys factor is a lower bound. This isn't the light of a transition within Cu's own d or f shells, which wasn't calculated. This hybrid's light, as it's calculated here, wasn't checked against measurement.", "Where Cu has a partly filled d or f shell, its levels are less sure, since its starting structures and spins come from semilocal functionals, and a hybrid too can misplace such a shell."]}, "run_times": ["HSE06 single point, with a search for lower states, in our DFT code, 2 runs (60 atoms): 322 to 396 s each on 8 vCPUs (AMD EPYC, Intel Xeon).", "HSE06 relaxation, with a search for lower states, in our DFT code, 5 runs (60 atoms): 192 to 436 s each on 8 vCPUs (AMD EPYC).", "HSE06 band edges of the host in our DFT code (5 atoms): 8 s on 16 vCPUs (AMD EPYC).", "HSE06 relaxation of the host's own cell in our DFT code (5 atoms): 46 s on 8 vCPUs (Intel Xeon).", "HSE06 band edges of the host in our DFT code (5 atoms): 23 s on 8 vCPUs (Intel Xeon).", "DD-RSH-CAM single point, with a search for lower states, in our DFT code, 2 runs (60 atoms): 433 to 840 s each on 8 vCPUs (AMD EPYC, Intel Xeon).", "DD-RSH-CAM relaxation, with a search for lower states, in our DFT code, 5 runs (60 atoms): 430 to 1,634 s each on 8 vCPUs (AMD EPYC, Intel Xeon).", "DD-RSH-CAM band edges of the host in our DFT code (5 atoms): 13 s on 16 vCPUs (AMD EPYC).", "DD-RSH-CAM relaxation of the host's own cell in our DFT code (5 atoms): 74 s on 8 vCPUs (Intel Xeon).", "DD-RSH-CAM band edges of the host in our DFT code (5 atoms): 29 s on 8 vCPUs (AMD EPYC).", "HSE06 single point of a reference in our DFT code, 2 runs (1 atoms): 18 to 38 s each on 8 vCPUs (AMD EPYC).", "r²SCAN single point, with a search for lower states, in our DFT code, 4 runs (60 atoms): 56 to 102 s each on 8 vCPUs (Intel Xeon).", "r²SCAN single point of a reference in our DFT code, 2 runs (1 atoms): 4 s each on 8 vCPUs (AMD EPYC).", "G₀W₀ of the host in our DFT code (5 atoms): 7 s on 16 vCPUs (AMD EPYC).", "G₀W₀ of a doped supercell in our DFT code, 2 runs (60 atoms): 112 to 115 s each on 16 vCPUs (Intel Xeon)."]}